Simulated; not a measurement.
{"formula": "Zn4TeSe3", "space_group": "R3m", "property": "band gap", "method": {"name": "HSE06, without phonons or spin–orbit coupling, but for the values that name the coupling", "program": "dft", "known_error": "In our tests on 150 semiconductors to which it gave 1 to 4 eV, HSE06 missed the measured gap by 0.3 eV on average, and was up to about 1 eV too narrow in ionic ones."}, "notes": ["The change that spin–orbit coupling makes to the gap is from HSE06 made self-consistent with it.", "In our tests on 16 gaps under 4 eV, HSE06 with the coupling was 0.2 eV narrower than measured on average, and it can be 1 eV narrower in an ionic crystal."], "values": {"band_gap_eV": 1.52, "gap_type": "direct", "valence_top_at": "Γ", "conduction_bottom_at": "Γ", "least_direct_gap_eV": 1.52, "band_gap_with_spin_orbit_eV": 1.22, "least_direct_gap_with_spin_orbit_eV": 1.22}, "structure": {"cell": {"a": 4.069, "c": 39.845}, "sites": [["Zn", "3a", 0, 0, 0], ["Zn", "3a", 0, 0, 0.2418], ["Zn", "3a", 0, 0, 0.4942], ["Zn", "3a", 0, 0, 0.7469], ["Te", "3a", 0, 0, 0.3076], ["Se", "3a", 0, 0, 0.061], ["Se", "3a", 0, 0, 0.5556], ["Se", "3a", 0, 0, 0.8083]], "relaxed_in": "r²SCAN+rVV10", "starting_structure": "a calculated one from the Alexandria database"}, "ground_state": {"method": "r²SCAN+rVV10", "program": "dft", "energy_above_hull_meV_per_atom": 23, "band_gap_eV": 1.01, "band_gap_with_spin_orbit_eV": 0.74, "magnetic_order": "none"}, "run_times": {"this_property": ["HSE06 single point, 2 runs (8 atoms): 10 s (16 k-points) and 37 s (100 k-points) on 16 vCPUs (AMD EPYC).", "HSE06+SOC single point (8 atoms, 16 k-points): 48 s on 16 vCPUs (AMD EPYC).", "Together these used 25 vCPU-minutes."]}}